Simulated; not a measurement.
{"formula": "Hf2NbC3", "space_group": "Pnma", "property": "relaxed structure and formation energy", "method": {"name": "r²SCAN", "program": "dft", "known_error": "On alloys and other crystals with few anions or none in our tests, it missed measured formation enthalpies by 0.05 eV per atom and volumes by 1.5% on average. Its competing phases and elements may have used any of our builds. Put on one zero, their energies agreed within 0.13 meV per atom in nine of ten, but about one magnetic run in fifty ended in another state."}, "notes": ["A learned potential took the relaxation's first steps, and DFT finished it. No distortion of lower symmetry was looked for, except any that an order of spins or orbitals brings, so the crystal may be unstable against one.", "The values with spin–orbit coupling rest on a further run, with no atom moved. All the others leave it out.", "The hull is built from a list of measured and predicted phases of these elements, in the same method. Most of those were relaxed by a learned potential and then loosely by DFT, which in a few left the potential's cell as it was.", "In our tests the cohesive energies of 22 transition metals missed by 0.4 eV per atom on average, and a compound carries its elements' errors in proportion.", "The states at the Fermi level are averaged over about 0.1 eV.", "A label such as Hf1 counts that element's sites, in the structure's order.", "The formation energy is relative to hcp Hf, bcc Nb and graphite."], "caution": "Some of these results are doubtful; see the notes after them.", "values": {"formation_energy_eV_per_atom": -0.949, "energy_above_hull_meV_per_atom": 5, "cohesive_energy_eV_per_atom": 7.95, "band_gap_eV": 0.0, "states_at_fermi_level_per_eV_per_atom": 0.24, "unenhanced_sommerfeld_coefficient_mJ_per_K2_per_mol_of_atoms": 0.56, "density_g_per_cm3": 11.18, "volume_Å3_per_atom": 12.03, "magnetic_order": "none", "formation_energy_with_spin_orbit_eV_per_atom": -0.949, "band_gap_with_spin_orbit_eV": 0.0, "states_at_fermi_level_with_spin_orbit_per_eV_per_atom": 0.24, "dimensions_of_bonding": 3, "is_polar": false, "nearest_neighbours_Å": {"Nb–C": 2.27, "Hf–C": 2.28}, "neighbours": {"Hf1": "6 C (3 at 2.29, 2 at 2.30 and 1 at 2.32 Å), 7 Hf (1 at 3.23 and 6 at 3.24 Å) and 5 Nb (2 at 3.23, 2 at 3.24 and 1 at 3.26 Å) [HfC₆ octahedron]", "Hf2": "6 C (2 at 2.28, 2 at 2.29 and 2 at 2.30 Å), 5 Nb at 3.22 to 3.26 Å and 7 Hf (1 at 3.23, 4 at 3.24 and 2 at 3.25 Å) [HfC₆ octahedron]", "Nb": "6 C (2 at 2.27, 1 at 2.28 and 3 at 2.29 Å), 10 Hf at 3.22 to 3.26 Å and 2 Nb at 3.24 Å [NbC₆ octahedron]", "C1": "1 Nb at 2.28 Å and 5 Hf (2 at 2.29 and 3 at 2.30 Å)", "C2": "2 Nb at 2.27 and 2.29 Å and 4 Hf (1 at 2.28, 2 at 2.29 and 1 at 2.30 Å)", "C3": "3 Nb (1 at 2.27 and 2 at 2.29 Å) and 3 Hf (1 at 2.28, 1 at 2.29 and 1 at 2.32 Å)"}, "lowest_mixture_of_other_formulas": [{"formula": "Hf5NbC6", "space_group": "C2/m", "share_of_atoms": 0.5, "formation_energy_eV_per_atom": -1.027, "structure_is_from": "Alexandria"}, {"formula": "HfNbC2", "space_group": "R-3m", "share_of_atoms": 0.5, "formation_energy_eV_per_atom": -0.88, "structure_is_from": "the Materials Project"}], "energy_above_that_mixture_meV_per_atom": 5}, "structure": {"cell": {"a": 6.478, "b": 4.583, "c": 9.721}, "sites": [["Hf", "4c", 0.1239, 0.25, 0.2493], ["Hf", "4c", 0.1266, 0.25, 0.9171], ["Nb", "4c", 0.124, 0.25, 0.5844], ["C", "4c", 0.3719, 0.25, 0.4179], ["C", "4c", 0.3753, 0.25, 0.7507], ["C", "4c", 0.3778, 0.25, 0.0817]], "relaxed_in": "r²SCAN", "before_relaxation": {"source": "a calculated one from the Alexandria database", "space_group": "Pnma", "cell": {"a": 6.498, "b": 4.6, "c": 9.751}, "sites": [["Hf", "4c", 0.1245, 0.25, 0.2491], ["Hf", "4c", 0.1266, 0.25, 0.917], ["Nb", "4c", 0.1225, 0.25, 0.5848], ["C", "4c", 0.3728, 0.25, 0.4172], ["C", "4c", 0.3756, 0.25, 0.7513], ["C", "4c", 0.3772, 0.25, 0.0821]]}}, "notes_on_the_results": {"notes": ["Through its 6 C, Hf1 shares edges with 7 Hf and 5 Nb, and corners with 4 Hf (Hf–C–Hf 179°) and 2 Nb. Through its 6 C, Hf2 shares edges with 7 Hf and 5 Nb, and corners with 6 Hf (Hf–C–Hf 179 to 180°). Through its 6 C, Nb shares edges with 10 Hf and 2 Nb, and corners with 2 Hf and 4 Nb (Nb–C–Nb 179 to 180°).", "Another structure of this formula, one from OQMD in space group P-3m1, lies 4 meV per atom below the crystal, which counts as a tie, and has nearly the same volume.", "No lower state came from starting with parallel or opposed spins."]}, "run_times": {"relaxation_and_ground_state": ["The learned potential PET-MAD, first guess at the structure, which DFT may not use (24 atoms): 10 s on 4 vCPUs (Intel Xeon).", "r²SCAN single point, 3 runs (24 atoms): from 29 s (120 k-points, light settings) to 38 s (36 k-points, spin-polarised) on 4 vCPUs, summing to 1.7 min.", "r²SCAN single point, 9 runs: from 10 s (24 atoms, 120 k-points, spin-polarised, light settings) to 56 s (48 atoms, 64 k-points, spin-polarised, light settings) on 16 vCPUs (AMD EPYC), summing to 3.7 min.", "r²SCAN relaxation, 2 runs (24 atoms): 16 s (140 k-points, 5 steps) and 24 s (320 k-points, 4 steps) on 16 vCPUs (AMD EPYC).", "r²SCAN single point with band energies (24 atoms, 168 k-points, bands at 162 k-points): 30 s on 16 vCPUs (AMD EPYC).", "r²SCAN single point with density of states (24 atoms, 105 k-points, 840-point k-mesh for the density of states): 20 s on 16 vCPUs (AMD EPYC).", "r²SCAN+SOC single point with density of states (24 atoms, 105 k-points, 840-point k-mesh for the density of states): 97 s on 16 vCPUs (AMD EPYC).", "Together these used 1.9 vCPU-hours."]}}